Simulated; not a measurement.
{"formula": "Y2O2Te", "space_group": "Fddd", "property": "effective masses", "method": {"name": "r²SCAN without spin–orbit coupling or phonons, as the bare bands' conductivity masses, averaged over each edge's carriers at 300 K", "program": "The DFT code and BoltzTraP2 26.3.1", "known_error": "In our tests against HSE06 with spin–orbit coupling, r²SCAN's mean masses were 8% off for the electrons of 12 semiconductors and 13% off for the holes of nine, which were mostly too light."}, "notes": ["A carrier's mass is the harmonic mean over directions.", "The distance to the next band is the least at one k-point, among the states within 0.1 eV of the edge.", "Spin–orbit coupling on its heavy atoms can change the masses markedly.", "The remaining notes are on the crystal's structure and ground state.", "The gap in r²SCAN is typically 20 to 30% too narrow, by our tests.", "With spin–orbit coupling a gap in r²SCAN is usually too narrow, so it needn't be nearer the real one than the gap without."], "caution": "The crystal's structure or ground state is in some doubt; see the notes after the results.", "values": {"electron_mass_mₑ": 0.77, "electron_masses_by_direction_mₑ": {"along c": 0.58, "along a": 0.68, "along b": 1.5}, "electron_density_of_states_mass_mₑ": 0.82, "effective_density_of_conduction_states_at_300_K_per_cm3": 1.9e+19, "conduction_bottom_at": "Γ", "distance_to_the_next_conduction_band_eV": 0.78, "hole_mass_mₑ": 0.73, "hole_masses_by_direction_mₑ": {"along b": 0.37, "along c": 1.2, "along a": 1.6}, "hole_density_of_states_mass_mₑ": 0.87, "effective_density_of_valence_states_at_300_K_per_cm3": 2e+19, "valence_top_at": "Γ", "distance_to_the_next_valence_band_eV": 0.4}, "structure": {"origin_choice": 2, "cell": {"a": 7.129, "b": 10.046, "c": 10.552}, "sites": [["Y", "16f", 0.125, 0.4454, 0.125], ["O", "16g", 0.125, 0.125, 0.4929], ["Te", "8a", 0.125, 0.125, 0.125]], "relaxed_in": "r²SCAN", "starting_structure": "a calculated one from the Alexandria database"}, "ground_state": {"method": "r²SCAN", "program": "dft", "energy_above_hull_meV_per_atom": 71, "magnetic_order": "none"}, "notes_on_the_results": {"notes": ["The remaining notes are on the crystal's structure and ground state.", "The crystal lies 71 meV per atom above another structure of this formula, one from the Materials Project in space group I4/mmm."]}, "run_times": {"this_property": ["r²SCAN single point with band energies, 2 runs (10 atoms, 4×4×4 k-mesh): 12 s (bands at 57 k-points) and 12 s (bands at 52 k-points) on 4 vCPUs (AMD EPYC).", "r²SCAN single point with band energies, 4 runs (10 atoms, 4×4×4 k-mesh): from 7 s (bands at 126 k-points) to 13 s (bands at 320 k-points) on 16 vCPUs (AMD EPYC), summing to 39 s.", "BoltzTraP2, band interpolation and Boltzmann transport (10 atoms, 3 bands, 425 irreducible k-points): 14 s on 4 vCPUs (AMD EPYC).", "Together these used 13 vCPU-minutes."]}}